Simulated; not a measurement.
{"formula": "CaLaBi", "space_group": "I4/mmm", "property": "Bader charges", "method": {"name": "r²SCAN+rVV10, with Bader's analysis of the density", "program": "our DFT code", "known_error": "In our tests on over 100 crystals, our DFT code's and VASP's mean charges of an element differed by 0.01 e in the median, and by about 0.3 e at most, in perchlorates, where our DFT code's match a calculation with all the electrons."}, "notes": ["A Bader charge is not an oxidation state: in a salt it's usually smaller, and in an alloy it also counts how the atoms share the space.", "Our own script averages the atoms' charges, and gives any maximum of the density on a bond between two like atoms of a non-metal or metalloid to those atoms.", "Electrons between the atoms, as in an electride, count as an atom's unless the density has a maximum there.", "The values leave out spin–orbit coupling.", "The remaining notes are on the crystal's structure and ground state.", "Another structure of this formula, one from OQMD in space group I4/mmm too but with its atoms arranged differently, lies 22 meV per atom below the crystal."], "caution": "The crystal's structure or ground state is in some doubt; see the notes after the results.", "structure": {"cell": {"a": 4.688, "c": 17.876}, "sites": [["Ca", "4e", 0, 0, 0.1772], ["La", "4c", 0, 0.5, 0], ["Bi", "4e", 0, 0, 0.3581]], "relaxed_in": "r²SCAN+rVV10", "starting_structure": "a calculated one, made by putting other elements into a structure from the Materials Project or the Crystallography Open Database and relaxing it with the learned potential PET-OMat"}, "values": {"mean_charges_e": {"Ca": 1.37, "La": 0.53, "Bi": -1.9}, "mean_basin_volumes_Å3": {"Ca": 16.5, "La": 30.1, "Bi": 51.6}}, "ground_state": {"method": "r²SCAN+rVV10", "program": "our DFT code", "energy_above_hull_meV_per_atom": 27, "magnetic_order": "ferromagnetic", "kind_of_order_is_decided_in_this_method": false}, "notes_on_the_results": {"notes": ["The remaining notes are on the crystal's structure and ground state.", "The magnetic order is undecided, since the lowest states are too close to rank with confidence. DFT often gives a metal weak moments that the real one lacks, so this one's may not be real."]}, "run_times": {"this_property": ["Our DFT code, r²SCAN+rVV10 single point with Bader charges (6 atoms, 512 k-points, spin-polarised): 31 s on 16 vCPUs (AMD EPYC)."]}}